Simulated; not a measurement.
{"material": "amorphous SiO₂/largely crystalline HfO₂ with an oxide layer of 75% Gd and 25% Be", "family": "dipole layers between amorphous silica and largely crystalline hafnia", "design": {"dopant": "Be", "codopant": "Gd", "share": 75}, "added_cations_1e14_per_cm2": {"Be": 1.81, "Gd": 5.44}, "method": "Learned potentials made this structure. NEP89 quenched the two films, and PET-MAD relaxed them, and then, with every mass set to 25 u, melted the middle of the stack at 5000 K, held it at 3200 K for 4.5 ps, cooled it to 1400 K in 9 ps and then to 100 K, and relaxed it. r²SCAN in VASP at 420 eV (PAW, Γ point, dipole correction) then relaxed it for up to 12 steps, towards 0.12 eV/Å. Atoms tagged 0 stayed where the potentials put them, and those tagged 2 moved as one body. A threshold shift is the vacuum step of a blank, which is the same stack with a layer of HfO₂, less this stack's. The learned potential is poor for open 4f shells, so it melted Y in place of Gd, and only the DFT relaxation tells the two apart. There Gd is trivalent, with its 4f electrons held in the core, so their levels are left out of the gap. Our DFT code has no PAW file of Eu, Gd or Yb with 4f in the core, so VASP calculated these cells. The undoped ones are our DFT code's.", "check_against_measurements": "This method missed its check: for six elements, differences between mean shifts were 0.32 V off, where 0.25 was allowed and predicting no change gives 0.44. That supports a large change's direction, and not its size. The other quantities are unchecked. No measured shift was compared for Be. Measured with Gd alone, in other stacks: about −0.35 V from a cap of unknown dose, though +0.11 V without the gate's silicon overlayer (Caraveo-Frescas et al., Applied Physics Letters, 2012).", "limits": "There is no silicon channel, gate metal or fixed charge, and the layer was put at the interface by hand. The potentials have no explicit long-range electrostatics. PET-MAD's energies favour large dipoles more than r²SCAN's do, so it probably exaggerates differences between layers. The slab's free faces can set its gap. The melt's height is fixed by an assumed volume for each oxide, which the added thickness mostly repeats.", "note": "This is one small glass. Its step scatters from glass to glass by 0.6 to 1.2 V, depending on the layer, so only the mean of many is a prediction. A state's shares are of its weight inside VASP's PAW spheres, and another division would give other shares.", "zero_of_the_shifts": "The blank only adds HfO₂ to HfO₂, which should shift nothing, yet its vacuum step lies 0.26 ± 0.05 V from that of the stack with no layer, for an unknown cause. So the zero of these shifts is unsure by about that much, and those from the blank were mostly more negative than the measured ones.", "threshold_shift_of_all_cells_V": {"mean": -0.339, "standard_error": 0.062, "cells": 125, "mean_from_the_stack_with_no_layer": -0.072}, "r2SCAN": {"vacuum_step_hafnia_less_silica_eV": -0.405, "slab_gap_eV": 4.201, "highest_filled_state_shares": {"O": 0.95, "Si": 0.0, "Hf": 0.05, "Gd": 0.0, "Be": 0.0}, "lowest_empty_state_shares": {"O": 0.16, "Si": 0.0, "Hf": 0.83, "Gd": 0.01, "Be": 0.0}, "threshold_shift_V": -1.522, "largest_force_left_eV_per_angstrom": 0.271, "dopants": {"Be": {"effective_coordination_number": 3.34, "oxygen_bond_angstrom": 1.604, "share_of_its_oxygens_on_Si": 0.43, "share_of_its_oxygens_on_Hf": 0.71}, "Gd": {"effective_coordination_number": 4.8, "oxygen_bond_angstrom": 2.263, "share_of_its_oxygens_on_Si": 0.62, "share_of_its_oxygens_on_Hf": 0.46}}, "Si_O_Si_bridges": 40, "oxygens_on_one_Si": 16, "O_O_bonds": 0}, "structure_from_the_learned_potentials": {"cell_angstrom": [10.5, 10.5, 29.0], "elements": "O O O O Si O O Si Si Si O O Si O O O O Si Si O O O O O Si Si O Si O O O O O Si Si Si O Si Si Si Si O O O O O O Si O O O O O O O O O O Si Si Si O O Si O O Si O O O Si O O O O O Hf O O Hf O O O O Hf O O O O O O O Hf O Hf O Hf O O Hf O O Hf Hf Hf Hf O Hf Hf O O Hf O O Hf O O O O O O Hf Hf O Hf O O O O O Hf Hf Hf O O Hf O Hf O O Hf O O O O Gd O O O Gd O Gd O Be Be O O Gd O O O Gd Gd", "tags": "1011010000011000100100010110010101111111100011011001010111101110100100012111122221221221111122111222111211122112121221212111211212122222122112221111111111111111111", "positions_angstrom": [[2.843, 6.808, 10.121], [8.428, 9.501, 7.507], [1.072, 2.627, 9.844], [2.657, 9.541, 12.501], [6.46, 1.243, 6.031], [8.277, 8.395, 14.949], [7.334, 5.438, 5.748], [0.918, 10.482, 6.545], [5.293, 10.36, 8.276], [8.407, 6.592, 6.206], [3.147, 2.494, 6.114], [0.778, 3.642, 12.479], [7.667, 9.436, 11.152], [2.041, 4.934, 6.084], [6.105, 4.55, 7.998], [6.341, 0.931, 7.623], [5.202, 0.082, 9.875], [0.314, 2.493, 8.358], [7.405, 8.448, 8.203], [2.162, 10.218, 9.993], [0.814, 1.424, 7.268], [8.409, 8.034, 5.376], [5.873, 8.886, 7.814], [4.793, 5.095, 10.295], [0.693, 5.272, 6.952], [5.123, 1.508, 10.729], [6.112, 1.962, 11.877], [3.574, 0.929, 6.159], [9.287, 2.164, 8.751], [5.089, 2.631, 9.572], [3.861, 0.274, 7.635], [4.916, 1.666, 16.864], [2.281, 0.068, 5.647], [0.845, 9.538, 9.348], [2.49, 0.231, 11.486], [1.214, 5.24, 12.269], [4.725, 6.944, 12.083], [1.284, 6.661, 9.715], [9.052, 1.154, 9.991], [7.166, 7.972, 15.973], [4.596, 1.923, 15.241], [7.872, 6.982, 7.698], [10.147, 10.115, 5.597], [5.003, 0.852, 5.361], [9.039, 9.325, 11.998], [0.55, 8.075, 9.926], [0.218, 3.897, 7.617], [0.706, 6.452, 15.127], [8.993, 0.944, 14.561], [9.927, 5.966, 6.181], [1.153, 6.205, 8.18], [6.447, 9.461, 12.177], [7.592, 0.254, 5.371], [3.661, 1.339, 11.468], [3.555, 4.084, 8.125], [7.707, 0.437, 10.362], [6.175, 1.715, 14.892], [0.69, 6.166, 13.483], [0.535, 2.459, 11.371], [6.264, 4.364, 6.366], [3.836, 6.041, 11.172], [10.195, 0.055, 9.79], [0.6, 5.655, 10.823], [4.898, 4.13, 9.038], [9.434, 2.103, 11.346], [6.743, 2.852, 5.916], [3.355, 4.049, 6.499], [2.824, 5.181, 12.168], [0.94, 9.397, 7.749], [4.732, 4.597, 5.811], [8.635, 9.6, 5.898], [7.562, 8.455, 9.828], [4.626, 9.526, 21.824], [10.067, 2.579, 18.199], [0.635, 8.056, 15.383], [7.692, 4.546, 17.593], [1.306, 2.28, 19.669], [7.395, 0.78, 23.583], [2.097, 9.525, 21.617], [0.855, 2.527, 23.206], [7.395, 7.783, 23.595], [1.903, 5.57, 15.799], [7.395, 4.276, 23.59], [4.952, 4.281, 23.632], [7.991, 5.181, 15.772], [4.951, 7.775, 23.634], [4.63, 2.529, 21.818], [8.691, 7.827, 19.945], [0.8, 8.266, 19.588], [8.482, 4.263, 20.045], [0.437, 2.946, 15.811], [2.143, 5.814, 18.366], [6.1, 2.527, 23.212], [9.873, 9.526, 21.826], [0.759, 4.338, 17.448], [2.204, 2.9, 17.953], [8.016, 2.513, 19.119], [4.953, 0.779, 23.634], [7.346, 6.036, 21.634], [6.098, 9.526, 23.215], [0.792, 4.197, 19.814], [6.035, 6.569, 19.4], [4.276, 2.741, 18.605], [0.85, 6.027, 23.208], [5.822, 8.326, 18.436], [4.098, 5.89, 19.077], [2.028, 9.397, 17.446], [3.512, 7.777, 22.103], [6.094, 6.028, 23.215], [3.724, 4.156, 20.016], [0.78, 0.329, 19.623], [8.759, 7.779, 22.117], [8.638, 0.722, 19.909], [7.345, 9.528, 21.63], [9.727, 9.557, 19.325], [4.629, 6.029, 21.815], [10.207, 4.281, 23.637], [9.993, 5.848, 18.411], [2.148, 7.78, 23.581], [4.465, 9.73, 18.54], [9.875, 6.031, 21.822], [0.891, 6.25, 19.815], [2.525, 9.568, 19.388], [6.09, 2.465, 19.158], [3.515, 4.278, 22.1], [4.486, 7.268, 17.442], [3.677, 0.657, 14.778], [2.102, 2.53, 21.617], [4.532, 4.556, 17.567], [2.148, 4.274, 23.574], [8.026, 5.989, 19.13], [3.517, 0.777, 22.101], [8.763, 4.279, 22.115], [10.208, 0.779, 23.635], [9.878, 2.531, 21.823], [0.853, 9.525, 23.207], [3.418, 7.711, 19.977], [8.765, 0.778, 22.112], [2.148, 0.775, 23.571], [6.138, 9.152, 16.462], [9.765, 1.324, 16.416], [2.099, 6.034, 21.622], [10.206, 7.775, 23.639], [7.35, 2.533, 21.628], [3.955, 7.876, 14.874], [3.845, 9.455, 16.309], [0.834, 0.211, 15.401], [7.834, 1.635, 17.144], [6.494, 6.538, 15.407], [4.612, 8.779, 13.004], [9.89, 9.924, 17.342], [1.807, 1.99, 14.436], [1.253, 1.2, 12.154], [0.784, 9.405, 16.473], [6.508, 1.554, 16.447], [3.194, 1.154, 19.792], [9.923, 5.657, 15.774], [7.662, 2.126, 13.272], [7.818, 3.939, 14.362], [3.731, 3.226, 14.887], [7.639, 7.482, 17.488], [9.818, 9.445, 13.962], [4.148, 5.847, 15.703]]}, "structure_after_r2SCAN": {"cell_angstrom": [10.5, 10.5, 29.0], "elements": "O O O O Si O O Si Si Si O O Si O O O O Si Si O O O O O Si Si O Si O O O O O Si Si Si O Si Si Si Si O O O O O O Si O O O O O O O O O O Si Si Si O O Si O O Si O O O Si O O O O O Hf O O Hf O O O O Hf O O O O O O O Hf O Hf O Hf O O Hf O O Hf Hf Hf Hf O Hf Hf O O Hf O O Hf O O O O O O Hf Hf O Hf O O O O O Hf Hf Hf O O Hf O Hf O O Hf O O O O Gd O O O Gd O Gd O Be Be O O Gd O O O Gd Gd", "tags": "1011010000011000100100010110010101111111100011011001010111101110100100012111122221221221111122111222111211122112121221212111211212122222122112221111111111111111111", "positions_angstrom": [[2.896, 6.88, 9.971], [8.428, 9.501, 7.507], [1.156, 2.603, 9.783], [2.53, 9.409, 12.555], [6.46, 1.243, 6.031], [8.686, 7.908, 14.77], [7.334, 5.438, 5.748], [0.918, 10.482, 6.545], [5.293, 10.36, 8.276], [8.407, 6.592, 6.206], [3.147, 2.494, 6.114], [1.137, 3.597, 12.381], [7.812, 9.389, 11.183], [2.041, 4.934, 6.084], [6.105, 4.55, 7.998], [6.341, 0.931, 7.623], [5.285, 0.093, 9.872], [0.314, 2.493, 8.358], [7.405, 8.448, 8.203], [2.237, 10.098, 9.976], [0.814, 1.424, 7.268], [8.409, 8.034, 5.376], [5.873, 8.886, 7.814], [4.867, 5.159, 10.23], [0.693, 5.272, 6.952], [5.147, 1.489, 10.777], [6.13, 1.966, 11.911], [3.574, 0.929, 6.159], [9.287, 2.164, 8.751], [4.981, 2.64, 9.646], [3.861, 0.274, 7.635], [5.222, 1.155, 16.753], [2.281, 0.068, 5.647], [0.871, 9.499, 9.344], [2.495, 0.076, 11.487], [1.454, 5.213, 12.227], [4.922, 7.287, 11.634], [1.326, 6.659, 9.695], [9.146, 1.172, 10.014], [7.558, 7.484, 15.782], [4.948, 1.46, 15.135], [7.872, 6.982, 7.698], [10.147, 10.115, 5.597], [5.003, 0.852, 5.361], [9.232, 9.192, 11.908], [0.536, 8.045, 9.919], [0.218, 3.897, 7.617], [0.994, 6.085, 15.129], [9.384, 0.445, 14.486], [9.927, 5.966, 6.181], [1.153, 6.205, 8.18], [6.694, 9.573, 12.321], [7.592, 0.254, 5.371], [3.746, 1.097, 11.581], [3.555, 4.084, 8.125], [7.836, 0.46, 10.506], [6.524, 1.221, 14.835], [0.867, 6.058, 13.459], [0.696, 2.447, 11.335], [6.264, 4.364, 6.366], [3.969, 6.229, 11.012], [10.273, 0.073, 9.762], [0.759, 5.619, 10.816], [4.898, 4.13, 9.038], [9.589, 2.138, 11.325], [6.743, 2.852, 5.916], [3.355, 4.049, 6.499], [3.059, 5.401, 12.129], [0.94, 9.397, 7.749], [4.732, 4.597, 5.811], [8.635, 9.6, 5.898], [7.57, 8.491, 9.826], [5.066, 9.027, 21.64], [10.428, 2.084, 18.096], [0.987, 7.663, 15.464], [8.07, 4.063, 17.428], [1.698, 1.774, 19.536], [7.835, 0.281, 23.4], [2.537, 9.026, 21.434], [1.295, 2.028, 23.022], [7.835, 7.284, 23.412], [2.216, 5.141, 15.65], [7.835, 3.776, 23.406], [5.392, 3.782, 23.449], [8.339, 4.651, 15.593], [5.391, 7.276, 23.451], [5.07, 2.03, 21.635], [9.157, 7.276, 19.787], [1.236, 7.76, 19.479], [8.864, 3.771, 19.881], [0.746, 2.511, 15.723], [2.496, 5.331, 18.258], [6.54, 2.028, 23.029], [10.313, 9.027, 21.643], [1.104, 3.833, 17.37], [2.574, 2.407, 17.824], [8.398, 2.0, 19.026], [5.393, 0.28, 23.451], [7.786, 5.536, 21.451], [6.538, 9.027, 23.032], [1.166, 3.688, 19.667], [6.409, 6.067, 19.178], [4.653, 2.265, 18.471], [1.29, 5.528, 23.025], [6.185, 7.811, 18.22], [4.449, 5.4, 18.882], [2.38, 8.952, 17.399], [3.952, 7.278, 21.92], [6.534, 5.529, 23.032], [4.136, 3.678, 19.855], [1.182, -0.163, 19.528], [9.199, 7.28, 21.934], [9.054, 0.216, 19.775], [7.785, 9.029, 21.447], [10.158, 9.05, 19.219], [5.069, 5.53, 21.632], [10.647, 3.782, 23.453], [10.365, 5.332, 18.268], [2.588, 7.281, 23.398], [4.87, 9.244, 18.379], [10.315, 5.532, 21.639], [1.213, 5.755, 19.688], [2.954, 9.079, 19.276], [6.474, 1.975, 18.974], [3.955, 3.779, 21.917], [4.799, 6.787, 17.249], [4.057, 0.189, 14.617], [2.542, 2.03, 21.434], [4.883, 4.065, 17.403], [2.588, 3.775, 23.391], [8.387, 5.477, 18.954], [3.957, 0.278, 21.917], [9.203, 3.78, 21.932], [10.648, 0.28, 23.452], [10.318, 2.032, 21.639], [1.293, 9.026, 23.024], [3.895, 7.242, 19.812], [9.205, 0.279, 21.929], [2.588, 0.276, 23.388], [6.494, 8.641, 16.268], [10.109, 0.851, 16.325], [2.539, 5.534, 21.438], [10.646, 7.276, 23.456], [7.79, 2.034, 21.445], [4.279, 7.474, 14.63], [4.162, 8.99, 16.201], [1.246, -0.198, 15.39], [8.184, 1.105, 17.06], [6.876, 6.042, 15.235], [4.729, 8.845, 12.988], [10.248, 9.472, 17.272], [2.118, 1.576, 14.336], [1.308, 1.114, 12.067], [1.122, 8.971, 16.449], [6.849, 1.062, 16.384], [3.615, 0.668, 19.636], [10.221, 5.221, 15.67], [7.894, 1.514, 13.12], [8.205, 3.342, 14.254], [4.087, 2.764, 14.775], [8.004, 7.015, 17.321], [10.271, 9.002, 13.815], [4.48, 5.4, 15.494]]}, "run_times": ["melt and quench of 2 cells with the learned potential PET-MAD, 64 runs (163 atoms): 2,070 to 7,181 s each on 4 vCPUs (AMD EPYC, Intel Xeon).", "r²SCAN relaxation in VASP, 127 runs (163 atoms): 736 to 7,932 s each on 16 vCPUs (AMD EPYC, Intel Xeon).", "HSE06 single point in VASP, 4 runs (163 atoms): 1,262 to 3,246 s each on 16 vCPUs (AMD EPYC)."]}